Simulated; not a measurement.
{"formula": "Zr2PdZn", "space_group": "P4/mmm", "property": "plasma frequency and Fermi velocity", "method": {"name": "r²SCAN", "program": "The DFT code and BoltzTraP2 26.3.1", "known_error": "In our tests on 28 metals, its plasma frequencies missed the measured ones by 13% in the median and were mostly too high, most of all in the magnets Fe and FeSn, at 1.7 and 2.6 times the measured."}, "notes": ["BoltzTraP2 interpolated the bands from 256 irreducible k-points. The sums over the Fermi surface are at 300 K, without spin–orbit coupling. The plasma frequency is Drude's, unscreened. All electrons are taken to have one mean free path λ, which isn't calculated. Correlations that make electrons heavier are left out."], "structure": {"cell": {"a": 3.391, "c": 6.413}, "sites": [["Zr", "2g", 0, 0, 0.2518], ["Pd", "1c", 0.5, 0.5, 0], ["Zn", "1d", 0.5, 0.5, 0.5]], "relaxed_in": "r²SCAN", "starting_structure": "a calculated one from the Alexandria database"}, "values": {"plasma_frequency_eV": 4.38, "rms_fermi_velocity_1e5_m_per_s": 4.17, "resistivity_times_mean_free_path_1e-16_ohm_m2": 11.3, "lowest_plasma_frequency_eV": 4.19, "highest_plasma_frequency_eV": 4.75, "resistivity_times_mean_free_path_along_best_axis_1e-16_ohm_m2": 9.24, "resistivity_times_mean_free_path_along_worst_axis_1e-16_ohm_m2": 12.8}, "ground_state": {"method": "r²SCAN", "program": "dft", "energy_above_hull_meV_per_atom": 59, "magnetic_order": "none"}, "notes_on_the_results": {"notes": ["The plasma frequency is 4.19 eV in the ab plane and 4.75 along c, with a root mean square of 4.38. On their own k-mesh, these sums have 0.78 states per eV and atom at the Fermi level.", "The resistivity times λ is 12.8 × 10⁻¹⁶ Ω m² in the ab plane and 9.24 along c, with a harmonic mean of 11.3."]}, "run_times": {"this_property": ["r²SCAN single point with band energies, 3 runs (4 atoms, 576 k-points): from 9 s (bands at 105 k-points) to 13 s (bands at 320 k-points) on 4 vCPUs (AMD EPYC), summing to 34 s.", "BoltzTraP2, band interpolation and Boltzmann transport, 2 runs (4 atoms, 4 bands): 3 s (105 irreducible k-points) and 4 s (256 irreducible k-points) on 4 vCPUs (AMD EPYC).", "Together these used 2.7 vCPU-minutes."]}}